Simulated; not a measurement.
{"formula": "Cs2K2OCl2", "space_group": "I4/mmm", "property": "effective masses", "method": {"name": "r²SCAN+rVV10 without spin–orbit coupling or phonons, as the bare bands' conductivity masses, averaged over each edge's carriers at 300 K", "program": "The DFT code and BoltzTraP2 26.3.1", "known_error": "In our tests against HSE06 with spin–orbit coupling, r²SCAN's mean masses were 8% off for the electrons of 12 semiconductors and 13% off for the holes of nine, which were mostly too light."}, "notes": ["A carrier's mass is the harmonic mean over directions.", "The distance to the next band is the least at one k-point, among the states within 0.1 eV of the edge.", "Values are capped at 50 mₑ. A heavier mass is only rough, and the interpolation's noise can make it far too light.", "The remaining notes are on the crystal's structure and ground state.", "The gap in r²SCAN+rVV10 is typically 20 to 30% too narrow, by our tests."], "structure": {"cell": {"a": 5.125, "c": 17.082}, "sites": [["Cs", "4e", 0, 0, 0.1597], ["K", "4c", 0, 0.5, 0], ["O", "2a", 0, 0, 0], ["Cl", "4e", 0, 0, 0.3731]], "relaxed_in": "r²SCAN+rVV10", "starting_structure": "a calculated one, made by putting other elements into a structure from the Materials Project or the Crystallography Open Database and relaxing it with the learned potential PET-OMat"}, "values": {"electron_mass_mₑ": 0.46, "electron_masses_by_direction_mₑ": {"in the ab plane": 0.44, "along c": 0.53}, "electron_density_of_states_mass_mₑ": 0.45, "effective_density_of_conduction_states_at_300_K_per_cm3": 7.7e+18, "conduction_bottom_at": "Γ", "distance_to_the_next_conduction_band_eV": 0.56, "hole_mass_mₑ": 1.9, "hole_masses_by_direction_mₑ": {"in the ab plane": 1.3, "along c": "over 50"}, "hole_density_of_states_mass_mₑ": 6.0, "effective_density_of_valence_states_at_300_K_per_cm3": 3.7e+20, "valence_top_at": "Γ", "distance_to_the_next_valence_band_eV": 0.0}, "ground_state": {"method": "r²SCAN+rVV10", "program": "dft", "energy_above_hull_meV_per_atom": 8, "magnetic_order": "none"}, "notes_on_the_results": {"notes": ["Holes, whose edge lies at Γ: 1.29 mₑ in the ab plane and 58 along c, with a harmonic mean of 1.92. Their density-of-states mass, with all bands and valleys, is 5.99 mₑ. Two bands meet at the edge, to within 5 meV."]}, "run_times": {"this_property": ["r²SCAN+rVV10 single point with band energies, 2 runs (7 atoms, 75 k-points): 5 s (bands at 1 k-point) and 7 s (bands at 30 k-points) on 4 vCPUs (AMD EPYC).", "r²SCAN+rVV10 single point with band energies, 5 runs (7 atoms, 75 k-points): from 6 s (bands at 110 k-points) to 9 s (bands at 320 k-points) on 16 vCPUs (AMD EPYC), summing to 38 s.", "BoltzTraP2, band interpolation and Boltzmann transport (7 atoms, 5 bands, 549 irreducible k-points): 16 s on 4 vCPUs (AMD EPYC).", "Together these used 12 vCPU-minutes."]}}